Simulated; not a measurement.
{"formula": "YAgAu2Al2", "space_group": "P-3m1", "property": "relaxed structure and formation energy", "method": {"name": "r²SCAN", "program": "our DFT code", "known_error": "On alloys and other crystals with few anions or none in our tests, it missed measured formation enthalpies by 0.05 eV per atom and volumes by 1.5% on average. Its competing phases and elements may have used any of our builds. Put on one zero, their energies agreed within 0.13 meV per atom in nine of ten, but about one magnetic run in fifty ended in another state."}, "notes": ["A learned potential took the relaxation's first steps, and DFT finished it. No distortion of lower symmetry was looked for, except any that an order of spins or orbitals brings, so the crystal may be unstable against one.", "The values with spin–orbit coupling rest on a further run, with no atom moved. All the others leave it out. In our tests on six compounds, our DFT code and VASP differed by 0.01 eV per atom on average in the coupling's effect on the formation energy.", "The hull is built from a list of measured and predicted phases of these elements, in the same method. Most of those were relaxed by a learned potential and then loosely by DFT, which in a few left the potential's cell as it was.", "In our tests the cohesive energies of 22 transition metals missed by 0.4 eV per atom on average, and a compound carries its elements' errors in proportion.", "The states at the Fermi level are averaged over about 0.1 eV.", "The formation energy is relative to hcp Y (ferromagnetic in r²SCAN, unlike the real metal; the moments lower that metal by about 40 meV per Y atom), fcc Ag, fcc Au and fcc Al.", "Our list of phases has no other structure of this formula, so none was compared."], "values": {"formation_energy_eV_per_atom": -0.61, "energy_above_hull_meV_per_atom": 45, "cohesive_energy_eV_per_atom": 4.11, "band_gap_eV": 0.0, "states_at_fermi_level_per_eV_per_atom": 0.4, "unenhanced_sommerfeld_coefficient_mJ_per_K2_per_mol_of_atoms": 0.93, "density_g_per_cm3": 9.38, "volume_Å3_per_atom": 19.02, "magnetic_order": "none", "formation_energy_with_spin_orbit_eV_per_atom": -0.634, "band_gap_with_spin_orbit_eV": 0.0, "states_at_fermi_level_with_spin_orbit_per_eV_per_atom": 0.39, "dimensions_of_bonding": 3, "is_polar": false, "nearest_neighbours_Å": {"Au–Al": 2.57, "Ag–Al": 2.81, "Y–Au": 3.12}, "neighbours": {"Y": "6 Au at 3.12 Å, 6 Al at 3.36 Å and 2 Ag at 3.41 Å", "Ag": "6 Al at 2.81 Å, 6 Au at 3.00 Å and 2 Y at 3.41 Å", "Au": "4 Al (3 at 2.57 and 1 at 2.80 Å), 3 Ag at 3.00 Å and 3 Y at 3.12 Å", "Al": "4 Au (3 at 2.57 and 1 at 2.80 Å), 3 Ag at 2.81 Å and 3 Y at 3.36 Å"}, "shortest_distances_of_other_pairs_Å": {"Al–Al": 3.5}, "lowest_mixture_of_other_formulas": [{"formula": "YAu2Al2", "space_group": "P4/nmm", "share_of_atoms": 0.833, "formation_energy_eV_per_atom": -0.786, "structure_is_by_analogy": true}, {"formula": "Ag", "share_of_atoms": 0.167}], "energy_above_that_mixture_meV_per_atom": 45}, "structure": {"cell": {"a": 4.398, "c": 6.813}, "sites": [["Y", "1a", 0, 0, 0], ["Ag", "1b", 0, 0, 0.5], ["Au", "2d", "1/3", "2/3", 0.266], ["Al", "2d", "1/3", "2/3", 0.6764]], "relaxed_in": "r²SCAN", "before_relaxation": {"source": "a calculated one from the Alexandria database", "space_group": "P-3m1", "cell": {"a": 4.467, "c": 6.693}, "sites": [["Y", "1a", 0, 0, 0], ["Ag", "1b", 0, 0, 0.5], ["Au", "2d", "1/3", "2/3", 0.26], ["Al", "2d", "1/3", "2/3", 0.6844]]}}, "notes_on_the_results": {"notes": ["No lower state came from starting with parallel or opposed spins."]}, "run_times": {"relaxation_and_ground_state": ["The learned potential PET-MAD, first guess at the structure, which DFT may not use (6 atoms): 11 s on 4 vCPUs (AMD EPYC).", "Our DFT code, r²SCAN single point, 8 runs: from 5 s (6 atoms, 100 k-points, spin-polarised) to 19 s (12 atoms, 192 k-points, spin-polarised, light settings) on 4 vCPUs (AMD EPYC), summing to 96 s.", "Our DFT code, r²SCAN single point, 2 runs (12 atoms, spin-polarised, light settings): 16 s (256 k-points) and 20 s (192 k-points) on 16 vCPUs (AMD EPYC).", "Our DFT code, r²SCAN relaxation (6 atoms, 450 k-points, 5 steps): 18 s on 4 vCPUs (AMD EPYC).", "Our DFT code, r²SCAN relaxation (6 atoms, 972 k-points, 5 steps): 12 s on 16 vCPUs (AMD EPYC).", "Our DFT code, r²SCAN single point with band energies (6 atoms, 450 k-points, bands at 254 k-points): 26 s on 4 vCPUs (AMD EPYC).", "Our DFT code, r²SCAN single point with density of states (6 atoms, 240 k-points, 1,920-point k-mesh for the density of states): 16 s on 4 vCPUs (AMD EPYC).", "Our DFT code, r²SCAN+SOC single point with density of states (6 atoms, 240 k-points, 1,920-point k-mesh for the density of states): 14 s on 16 vCPUs (AMD EPYC).", "Together these used 28 vCPU-minutes."]}}